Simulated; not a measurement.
{"formula": "Tl2AsCl5", "space_group": "I4mm", "property": "effective masses", "method": {"name": "r²SCAN+rVV10 without spin–orbit coupling or phonons, as the bare bands' conductivity masses, averaged over each edge's carriers at 300 K", "program": "The DFT code and BoltzTraP2 26.3.1", "known_error": "Without spin–orbit coupling, masses in compounds of Tl, Pb, Bi, Po or At can be far off, and in our tests on two lead chalcogenides were about four times the measured ones or more."}, "notes": ["A carrier's mass is the harmonic mean over directions.", "The distance to the next band is the least at one k-point, among the states within 0.1 eV of the edge.", "Spin–orbit coupling on its heavy atoms can change the masses markedly.", "Coordinates of k are in the reciprocal axes of the conventional cell.", "The remaining notes are on the crystal's structure and ground state.", "Without spin–orbit coupling, the gap in r²SCAN+rVV10 of a halide of Tl or Pb is typically about 10% too narrow."], "values": {"electron_mass_mₑ": 0.75, "electron_masses_by_direction_mₑ": {"in the ab plane": 0.72, "along c": 0.81}, "electron_density_of_states_mass_mₑ": 1.8, "effective_density_of_conduction_states_at_300_K_per_cm3": 6.1e+19, "conduction_bottom_at": "zone-boundary point k = (0.5, 0, 0.5)", "distance_to_the_next_conduction_band_eV": 0.88, "hole_mass_mₑ": 2.5, "hole_masses_by_direction_mₑ": {"in the ab plane": 2.3, "along c": 3.2}, "hole_density_of_states_mass_mₑ": 2.6, "effective_density_of_valence_states_at_300_K_per_cm3": 1.1e+20, "valence_top_at": "zone-boundary point k = (0, 0, 1)", "distance_to_the_next_valence_band_eV": 0.22}, "structure": {"cell": {"a": 7.293, "c": 8.517}, "sites": [["Tl", "4b", 0, 0.5, 0], ["As", "2a", 0, 0, 0.2463], ["Cl", "2a", 0, 0, 0.5021], ["Cl", "8c", 0.2419, 0.2419, 0.2476]], "relaxed_in": "r²SCAN+rVV10", "starting_structure": "a calculated one from the Alexandria database"}, "ground_state": {"method": "r²SCAN+rVV10", "program": "dft", "energy_above_hull_meV_per_atom": 25, "magnetic_order": "none"}, "run_times": {"this_property": ["r²SCAN+rVV10 single point with band energies (8 atoms, 75 k-points, bands at 30 k-points): 11 s on 4 vCPUs (Intel Xeon).", "r²SCAN+rVV10 single point with band energies, 4 runs (8 atoms, 75 k-points): from 7 s (bands at 172 k-points) to 29 s (bands at 320 k-points) on 16 vCPUs, summing to 67 s.", "BoltzTraP2, band interpolation and Boltzmann transport (8 atoms, 4 bands, 423 irreducible k-points): 5 s on 4 vCPUs (Intel Xeon).", "Together these used 19 vCPU-minutes."]}}